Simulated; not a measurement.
{"formula": "KCeSiS4", "space_group": "P2_1/m", "property": "magnetic ground state among collinear orders", "method": {"name": "r²SCAN+rVV10", "program": "dft", "known_error": "On compounds of Ce, Yb and the actinides in our tests, it told rightly whether a magnet has a net moment or is an antiferromagnet in 29 of 41, and gave moments to 30 of 43 that have no magnetic order."}, "notes": ["The moments are spins alone, and a site's is that within a sphere whose radius is about 0.4 of its atom's shortest bond.", "r²SCAN leaves the 4f electron of trivalent Ce at the Fermi level, which can make an insulator a metal. A partly filled 4f shell has several states in r²SCAN, and a calculation can end in one that is up to 0.1 eV per atom above the lowest.", "The moment on Ce is the spin alone, without the orbital moment, which opposes the spin and is usually larger."], "caution": "Some of these results are doubtful; see the notes after them.", "structure": {"cell": {"a": 6.53, "b": 6.539, "c": 8.581, "beta": 107.59}, "sites": [["K", "2e", 0.2251, 0.25, 0.4336], ["Ce", "2e", 0.2651, 0.25, 0.9468], ["Si", "2e", 0.7112, 0.25, 0.8116], ["S", "2e", 0.8952, 0.25, 0.064], ["S", "2e", 0.9071, 0.25, 0.6575], ["S", "4f", 0.501, 0.0029, 0.2288]], "relaxed_in": "r²SCAN+rVV10", "starting_structure": "a measured one from the Crystallography Open Database"}, "values": {"magnetic_order": "ferromagnetic", "kind_of_order_is_decided_in_this_method": false, "net_moment_μB_per_formula_unit": 1.0, "magnetisation_T": 0.067, "site_moments_μB": {"Ce": 0.99}, "list_of_orders": [{"order": "parallel spins", "energy_meV_per_magnetic_atom": 0}, {"order": "spins opposed in none of the Ce–Ce pairs at 4.39 Å, all at 5.04 Å, all of the other Ce–Ce pairs at 6.53 Å, none of the bridged Ce–Ce pairs at 6.54 Å and all of the Ce–Ce pairs at 8.09 Å", "energy_meV_per_magnetic_atom": 0.0}, {"order": "spins opposed in none of the Ce–Ce pairs at 4.39 Å, none at 5.04 Å, none of the other Ce–Ce pairs at 6.53 Å, none of the bridged Ce–Ce pairs at 6.54 Å and all of the Ce–Ce pairs at 8.09 Å", "energy_meV_per_magnetic_atom": 0.0}, {"order": "spins opposed in half of the Ce–Ce pairs at 4.39 Å, half at 5.04 Å, none of the other Ce–Ce pairs at 6.53 Å, all of the bridged Ce–Ce pairs at 6.54 Å and half of the Ce–Ce pairs at 8.09 Å", "energy_meV_per_magnetic_atom": 0.5}]}, "ground_state": {"method": "r²SCAN+rVV10", "program": "dft", "energy_above_hull_meV_per_atom": 0}, "notes_on_the_results": {"notes": ["By their coarse meshes of k-points, the list's energies can be several meV off.", "The lowest orders that were compared lie within 1 meV per magnetic atom of each other, so in this method the crystal would order only below about 10 K, if at all, unless other pairs of spins couple more strongly.", "The magnetic order is undecided, since the lowest states are too close to rank with confidence. One of them has opposed spins and no net moment, and the values are for another. The pairs that S bridges at over 140° are Ce–S–Ce at 6.54 Å (145°).", "This is the lowest state found from 11 collinear starts. The list's distances and energies, per Ce, are from rougher runs with fewer k-points, on the structure relaxed from parallel spins. With the full k-points, and relaxed only where that promised a gain, the best other state lies within 0.1 meV per Ce of it. In the rougher runs, an opposed order at +1.2 meV per Ce has a gap in r²SCAN+rVV10 that is 0.15 eV wider than parallel spins'. The list leaves out further states, from 0.0 up.", "Beside the open 4f shell of trivalent Ce, the gap in r²SCAN+rVV10 usually opens at the 4f levels, and one of this size was typically a third of HSE06's in our tests."]}}